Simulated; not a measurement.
{"formula": "BAsO4", "space_group": "I-4", "property": "point defect", "of": {"defect": "O vacancy"}, "method": {"name": "DD-RSH-CAM supercell at one k-point, with the atoms held where r²SCAN left them after a search in PBEsol, and corrected for its size", "program": "VASP 6.6.1, with our DFT code for the band gap and the permittivities, and pydefect 0.10.1 for the correction", "known_error": "Seven anion vacancies' levels were 0.2 eV from measured ones on average."}, "notes": ["Charges from +2 to −4 were calculated, in a supercell of 78 atoms whose images lie 10.0 Å apart. There, at one mean-value k-point, away from Γ, VASP relaxed 24 defect structures with PBEsol, and then, with r²SCAN, the best at each charge that the defect held. A relaxation stops, often at its first step in the second functional, once it is predicted to gain under 4 meV more in the first or 8 meV in the second, and that gain is counted. One that runs out of steps may have up to 50 meV left. The size correction (after Kumagai and Oba) uses a static permittivity of 5.1 to 6.0 by axis.", "A charge more negative than −2 would be unusual for this defect, and isn't counted.", "Only the nearest neighbours are listed, so longer bonds may be left out.", "The remaining notes are on the crystal's structure and ground state.", "The gap in r²SCAN is typically 20 to 30% too narrow, by our tests."], "caution": "Some of these results are doubtful; see the notes after them.", "structure": {"cell": {"a": 4.486, "c": 6.813}, "sites": [["B", "2a", 0, 0, 0], ["As", "2c", 0, 0.5, 0.25], ["O", "8g", 0.1579, 0.2246, 0.1175]], "relaxed_in": "r²SCAN", "starting_structure": "a measured one from the Crystallography Open Database"}, "values": {"host_band_gap_eV": 9.54, "stable_charges": null, "transition_levels": [{"charges": "+2/+1", "above_valence_band_eV": 3.88, "below_conduction_band_eV": 5.65}, {"charges": "+1/0", "above_valence_band_eV": 3.97, "below_conduction_band_eV": 5.57}, {"charges": "0/-2", "above_valence_band_eV": null, "below_conduction_band_eV": null}]}, "ground_state": {"method": "r²SCAN", "program": "our DFT code", "energy_above_hull_meV_per_atom": 0, "magnetic_order": "none"}, "notes_on_the_results": {"notes": ["VASP then ran DD-RSH-CAM on eight of the defect's structures and on the perfect cell, with the atoms held. Those are the states that were stable in r²SCAN or might become so, and the hybrid hasn't tested any other charge. The valence-band top is the perfect cell's highest level, moved by r²SCAN's step from its k-point to the true top, and the gap of 9.5 eV is DD-RSH-CAM's by our DFT code. DD-RSH-CAM's share of exact exchange falls from 100% at short range to 35% at long range, which is the inverse of the crystal's electronic permittivity, and is half way between at 0.3 Å.", "The study in r²SCAN has these doubts. At a charge of −2, but for the move of the conduction-band bottom to HSE06's, electrons are bound hardly more deeply than in the perfect crystal, if at all, and may lie on the host. So that charge isn't counted. At a charge of −4, but for the move of the conduction-band bottom to HSE06's, electrons are bound hardly more deeply than in the perfect crystal, if at all, and may lie on the host. So that charge isn't counted. Whether a charge more negative than 0 is stable isn't known, since that turns on an energy that this method can't give. The hybrid ran only on its structures, so a level beside a charge of −2 and −4 isn't settled here either.", "As the Fermi level rises through the gap, the defect's charge seems to go from +2 to +1, then 0, then −2, then −4. (+2/+1) lies 3.88 eV above the valence-band top and 5.65 eV below the conduction-band bottom. (+1/0) lies 3.97 eV above the valence-band top and 5.57 eV below the conduction-band bottom. (0/−2) isn't settled, and came out 7.11 eV above the valence-band top and 2.43 eV below the conduction-band bottom. It takes more than one electron at once (negative U), and there the charge −1 lies 0.62 eV higher. (−2/−4) isn't settled, and came out 8.56 eV above the valence-band top and 0.98 eV below the conduction-band bottom. It takes more than one electron at once (negative U), and there the charge −3 lies 0.14 eV higher.", "Counting from the valence-band top, the study from r²SCAN's energies, in HSE06's gap of 6.9 eV, has (+2/+1) at 2.13 eV; (+1/0) at 2.24 eV; (0/−2) at 5.06 eV; (−2/−4) at 6.43 eV. That puts (+2/+1) 4.74 eV, (+1/0) 4.62 eV, (0/−2) 1.80 eV and (−2/−4) 0.43 eV below HSE06's conduction-band bottom. Not all of that study's levels are settled.", "At a charge of +2, one O atom nearby moves 2.2 Å, into the empty site (so that the vacancy is then on that atom's site), and then has 1 B at 1.35 Å and 1 As at 1.71 Å. At a charge of +1, with one unpaired electron and 81% of the atoms' spin on one As and two O, one O atom nearby moves 2.2 Å, into the empty site (so that the vacancy is then on that atom's site), and then has 1 B at 1.35 Å and 1 As at 1.72 Å. At a charge of 0, one O atom nearby moves 2.2 Å, into the empty site (so that the vacancy is then on that atom's site), and then has 1 B at 1.36 Å and 1 As at 1.71 Å. At a charge of −2, one O atom nearby moves 1.7 Å, to lie between two empty sites, and then has 1 B at 1.35 Å and 1 As at 1.86 Å, while one other O atom moves 0.9 Å away from the site. At a charge of −4, one O atom nearby moves 1.3 Å, and then has 1 B at 1.40 Å and 1 As at 1.81 Å, while one other O atom moves 1.3 Å towards the site.", "At a charge of −3, DD-RSH-CAM leaves a force of 2.3 eV/Å, net of any in the perfect cell, on an atom of a localised state that misses being stable by 0.14 eV, so that state might gain up to some tenths of an eV by relaxing.", "At a charge of −4 the defect has more electrons than its kind usually holds. The extra electrons may be trapped on the host's atoms beside it, and no run shows whether they would be lower if trapped far away.", "The charge +1 is stable by only 0.05 eV, which is within this method's error, so it may not be stable at all. In our tests on nine oxides of Zn, Cd or main-group metals, DD-RSH-CAM's gap was always wider than the measured one, by 0.7 eV on average. So this gap may be too wide, and levels may lie nearer one edge or both than is given.", "The remaining notes are on the crystal's structure and ground state.", "An estimate puts this formula's other structure higher. It rests on a stored DFT result in our DFT code's r²SCAN+rVV10, shifted by a fit to the scale of our DFT code's r²SCAN. Only the shift depends on a structure that a learned potential relaxed."]}, "run_times": {"this_property": ["Our DFT code, r²SCAN DFPT permittivity and Born charges with their ground state (6 atoms, 5×5×5 k-mesh, further k-points of its own for the field's response): 7 s on 4 vCPUs (AMD EPYC).", "Our DFT code, RPA@r²SCAN dielectric matrix at one q-point with its ground state (6 atoms, 2×2×2 k-mesh, 615 empty bands, 150 eV screening cutoff): 6 s on 4 vCPUs (Intel Xeon).", "Our DFT code, DD-RSH-CAM single point (6 atoms, 75 k-points): 5 s on 16 vCPUs (AMD EPYC).", "Our DFT code, DD-RSH-CAM's screened stand-in single point with band energies (6 atoms, 75 k-points, bands at 2 k-points): 11 s on 16 vCPUs (Intel Xeon).", "Our DFT code, r²SCAN single point (6 atoms, 5×5×5 k-mesh): 4 s on 4 vCPUs (Intel Xeon 6975P-C).", "Our DFT code, HSE06 single point with band energies (6 atoms, 75 k-points, bands at 2 k-points): 12 s on 16 vCPUs (Intel Xeon).", "Our DFT code, r²SCAN single point with band energies (6 atoms, 7×7×7 k-mesh, bands at 4 k-points): 6 s on 4 vCPUs (Intel Xeon).", "Our DFT code, r²SCAN DFPT Γ-point phonons, permittivity and Born charges with their ground state (6 atoms, 5×5×5 k-mesh, further k-points of its own for the field's response): 17 s on 4 vCPUs (AMD EPYC).", "pydefect, finite-size charge corrections, 35 runs: 1 to 4 s each on 4 vCPUs, summing to 80 s.", "Its runs, timed or not, include those on the perfect crystal, and the semilocal search for the defect's structures."]}}